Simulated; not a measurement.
{"formula": "Cr3Ti3Nb2O16", "space_group": "P1", "property": "electric field gradients and quadrupole couplings", "method": {"name": "r²SCAN+U (U = 1 eV on Cr and 1.4 eV on Ti)", "program": "dft", "known_error": "In our tests on 74 crystals, none a known magnet or with a U, 83 quadrupole couplings lay typically 10% from the measured ones, but small ones can be far off, and in four salts with nearly degenerate d orbitals Fe's Mössbauer splittings were mostly 1.6 to 3 times too large."}, "notes": ["The gradients are for atoms at rest. Vzz is the tensor's principal value of largest size. A coupling is the size of eQVzz/h, for the isotope's tabulated quadrupole moment Q (Stone, IAEA, INDC(NDS)-0833, 2021). A site's number counts its element's sites in the structure's order.", "The gradients are those of the magnetic state, whose order, uneven filling of the orbitals or slight distortion can give a site a gradient or an asymmetry that the structure's symmetry forbids. Where it makes a site's atoms differ, the largest is given. An NQR line leaves out the hyperfine field of that order, which would split it.", "The remaining notes are on the crystal's structure and ground state.", "In our tests on oxides, the gap in r²SCAN with a U missed measured ones by 0.5 eV on average, and was about as often too wide as too narrow.", "r²SCAN+U can choose the wrong magnetic order, or give one to a crystal that really has none."], "caution": "Some of these results are doubtful; see the notes after them.", "structure": {"cell": {"a": 5.869, "b": 5.9, "c": 9.233, "alpha": 90.34, "beta": 90.86, "gamma": 119.73}, "sites": [["Cr", "1a", 0, 0, 0], ["Cr", "1a", 0.0145, 0.5016, 0.0127], ["Cr", "1a", 0.1745, 0.8231, 0.4996], ["Ti", "1a", 0.4932, 0.4854, 0.0052], ["Ti", "1a", 0.6684, 0.3129, 0.5102], ["Ti", "1a", 0.6585, 0.8162, 0.5113], ["Nb", "1a", 0.1522, 0.3044, 0.2879], ["Nb", "1a", 0.4874, 0.9868, 0.7896], ["O", "1a", 0.0043, 0.4819, 0.3909], ["O", "1a", 0.1603, 0.3357, 0.899], ["O", "1a", 0.1706, 0.829, 0.8915], ["O", "1a", 0.3117, 0.6188, 0.1272], ["O", "1a", 0.3175, 0.1897, 0.126], ["O", "1a", 0.3626, 0.1372, 0.6278], ["O", "1a", 0.3617, 0.7008, 0.6289], ["O", "1a", 0.4904, 0.4816, 0.3912], ["O", "1a", 0.5113, -0.0091, 0.3965], ["O", "1a", 0.657, 0.8247, 0.8911], ["O", "1a", 0.6616, 0.3174, 0.8926], ["O", "1a", 0.7946, 0.133, 0.6298], ["O", "1a", 0.8375, 0.6549, 0.5994], ["O", "1a", 0.8445, 0.6629, 0.0947], ["O", "1a", 0.8833, 0.1915, 0.1268], ["O", "1a", 0.9999, 0.9882, 0.389]], "relaxed_in": "r²SCAN+U (U = 1 eV on Cr and 1.4 eV on Ti)", "starting_structure": "a calculated one from the Materials Project"}, "values": {"sites": {"Cr1": {"Vzz_1e21_V_per_m2": -1.75, "asymmetry": 0.68, "isotope": "53Cr", "quadrupole_coupling_size_MHz": 6.36, "highest_NQR_line_MHz": 3.41}, "Cr2": {"Vzz_1e21_V_per_m2": 5.81, "asymmetry": 0.9, "isotope": "53Cr", "quadrupole_coupling_size_MHz": 21.1, "highest_NQR_line_MHz": 11.9}, "Cr3": {"Vzz_1e21_V_per_m2": -1.53, "asymmetry": 0.17, "isotope": "53Cr", "quadrupole_coupling_size_MHz": 5.56, "highest_NQR_line_MHz": 2.79}, "Ti1": {"Vzz_1e21_V_per_m2": -3.81, "asymmetry": 0.59, "isotope": "49Ti", "quadrupole_coupling_size_MHz": 22.8, "highest_NQR_line_MHz": 4.7}, "Ti2": {"Vzz_1e21_V_per_m2": -5.3, "asymmetry": 0.06, "isotope": "49Ti", "quadrupole_coupling_size_MHz": 31.6, "highest_NQR_line_MHz": 6.78}, "Ti3": {"Vzz_1e21_V_per_m2": -5.38, "asymmetry": 0.12, "isotope": "49Ti", "quadrupole_coupling_size_MHz": 32.1, "highest_NQR_line_MHz": 6.87}, "Nb1": {"Vzz_1e21_V_per_m2": -5.3, "asymmetry": 0.83, "Vzz_axis": "at 83° to its shortest bond (to O)", "isotope": "93Nb", "quadrupole_coupling_size_MHz": 41.0, "highest_NQR_line_MHz": 6.44}, "Nb2": {"Vzz_1e21_V_per_m2": -3.68, "asymmetry": 0.59, "Vzz_axis": "at 82° to its shortest bond (to O)", "isotope": "93Nb", "quadrupole_coupling_size_MHz": 28.5, "highest_NQR_line_MHz": 4.61}, "O1": {"Vzz_1e21_V_per_m2": -3.41, "asymmetry": 0.28, "isotope": "17O", "quadrupole_coupling_size_MHz": 2.11, "highest_NQR_line_MHz": 0.624}, "O2": {"Vzz_1e21_V_per_m2": 2.95, "asymmetry": 0.71, "isotope": "17O", "quadrupole_coupling_size_MHz": 1.83, "highest_NQR_line_MHz": 0.507}, "O3": {"Vzz_1e21_V_per_m2": -3.83, "asymmetry": 0.27, "isotope": "17O", "quadrupole_coupling_size_MHz": 2.37, "highest_NQR_line_MHz": 0.702}, "O4": {"Vzz_1e21_V_per_m2": -4.2, "asymmetry": 0.74, "isotope": "17O", "quadrupole_coupling_size_MHz": 2.6, "highest_NQR_line_MHz": 0.717}, "O5": {"Vzz_1e21_V_per_m2": 2.98, "asymmetry": 0.62, "isotope": "17O", "quadrupole_coupling_size_MHz": 1.84, "highest_NQR_line_MHz": 0.519}, "O6": {"Vzz_1e21_V_per_m2": 2.78, "asymmetry": 0.54, "isotope": "17O", "quadrupole_coupling_size_MHz": 1.72, "highest_NQR_line_MHz": 0.492}, "O7": {"Vzz_1e21_V_per_m2": 2.73, "asymmetry": 0.58, "isotope": "17O", "quadrupole_coupling_size_MHz": 1.69, "highest_NQR_line_MHz": 0.479}, "O8": {"Vzz_1e21_V_per_m2": -3.02, "asymmetry": 0.29, "isotope": "17O", "quadrupole_coupling_size_MHz": 1.87, "highest_NQR_line_MHz": 0.551}, "O9": {"Vzz_1e21_V_per_m2": 3.1, "asymmetry": 0.98, "isotope": "17O", "quadrupole_coupling_size_MHz": 1.92, "highest_NQR_line_MHz": 0.51}, "O10": {"Vzz_1e21_V_per_m2": -3.86, "asymmetry": 0.41, "isotope": "17O", "quadrupole_coupling_size_MHz": 2.39, "highest_NQR_line_MHz": 0.695}, "O11": {"Vzz_1e21_V_per_m2": -3.92, "asymmetry": 0.5, "isotope": "17O", "quadrupole_coupling_size_MHz": 2.42, "highest_NQR_line_MHz": 0.696}, "O12": {"Vzz_1e21_V_per_m2": -1.68, "asymmetry": 0.11, "isotope": "17O", "quadrupole_coupling_size_MHz": 1.04, "highest_NQR_line_MHz": 0.311}, "O13": {"Vzz_1e21_V_per_m2": 2.41, "asymmetry": 0.12, "isotope": "17O", "quadrupole_coupling_size_MHz": 1.49, "highest_NQR_line_MHz": 0.447}, "O14": {"Vzz_1e21_V_per_m2": 2.42, "asymmetry": 0.84, "isotope": "17O", "quadrupole_coupling_size_MHz": 1.5, "highest_NQR_line_MHz": 0.407}, "O15": {"Vzz_1e21_V_per_m2": 3.56, "asymmetry": 0.98, "isotope": "17O", "quadrupole_coupling_size_MHz": 2.2, "highest_NQR_line_MHz": 0.585}, "O16": {"Vzz_1e21_V_per_m2": -2.7, "asymmetry": 0.55, "isotope": "17O", "quadrupole_coupling_size_MHz": 1.67, "highest_NQR_line_MHz": 0.476}}}, "ground_state": {"method": "r²SCAN+U", "program": "dft", "energy_above_hull_meV_per_atom": 113, "magnetic_order": "ferromagnetic", "kind_of_order_is_decided_in_this_method": false}, "notes_on_the_results": {"notes": ["By Löwdin's projections, Nb1's d orbitals hold 2.98 electrons, and dxy + dx²−y² − (dxz + dyz)/2 − dz² is −0.06, with z along the axis of Vzz; Nb2's d orbitals hold 2.99 electrons, and dxy + dx²−y² − (dxz + dyz)/2 − dz² is −0.05, with z along the axis of Vzz. These counts move charge from anions to cations, so they compare only between sites with like neighbours, and to about 0.03 electron. A positive imbalance makes Vzz more positive, but uneven p orbitals, which aren't counted, often outweigh it.", "Where the asymmetry is near 1, Vzz's sign and axis say little.", "The remaining notes are on the crystal's structure and ground state.", "The magnetic order is undecided, since the lowest states are too close to rank with confidence.", "The gap depends on the order: in r²SCAN+U and on the same k-points, another state, with opposed spins and no net moment, has a gap that is 0.05 eV wider.", "The electrons with a U may settle in several states, and this is the lowest that a search found in this cell."]}, "run_times": {"this_property": ["r²SCAN+U single point with electric field gradients (24 atoms, 192 k-points, spin-polarised): 2.3 min on 16 vCPUs (AMD EPYC).", "r²SCAN+U single point (24 atoms, 192 k-points, spin-polarised): 2.8 min on 16 vCPUs (AMD EPYC).", "Together these used 81 vCPU-minutes."]}}